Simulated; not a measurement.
{"step": "Mo(Cp)* + H* → Mo* + CpH*", "abbreviations": {"CpH": "cyclopentadiene, C5H6", "Cp": "cyclopentadienyl, C5H5"}, "face": "Mo(321)", "about": "Part of a network of reactions for the thermal atomic layer deposition of Mo on itself. The slab was cut from the crystal at rev-vdW-DF2's lattice (a = 3.149 Å), and is 8.2 Å thick, with its lowest 45% of atoms held. It has narrow (110) terraces, between close-packed steps. In rev-vdW-DF2's tests of this slab with Cl, CO and an adatom, a finer k-mesh than the energies' moved an energy of adsorption by up to 0.02 eV (0.9%), a wider cell (where the site was the same) by 0.010 eV (0.5%), and more held layers by 0.007 eV (0.4%), where the percentages are of those energies' mean size.", "method": "Plane-wave PAW DFT in our DFT code. rev-vdW-DF2 made the structures and vibrations, from starts that learned potentials proposed, and r²SCAN+rVV10, optB88-vdW and RPBE are single points on those structures. optB88-vdW is close kin to rev-vdW-DF2, so their agreement shows little, and RPBE has no dispersion, so it binds large fragments too weakly. A star marks what is adsorbed. Each fragment is alone in its cell on a clean face, where a film that grows is crowded and rough. Energies are electronic, with no zero-point energy unless they say so. The slab is Mo66, with its lowest 30 atoms held, in a cell of 1.11 nm² by 25 Å, with a dipole correction. Its k-mesh is 2×2 shifted for structures and 3×3 for energies, which are extrapolated from a Gaussian smearing of 0.2 eV. Each energy had a search for lower electronic states. rev-vdW-DF2's also tested for a magnet, and the other methods have spin only where it found one. Wavenumbers are with the slab held still, so by the reduced mass the stretch of a bond to one of its atoms is too low, by up to about half where that atom is much the lighter. Reactants and products are each at their lowest found, and apart, from runs that aren't among those timed here. Atoms count as bonded within 1.22 times the sum of their covalent radii plus 0.1 Å, and hollows of different stacking aren't told apart.", "search": "The learned potential PET-MAD began 64 scans, and refined the lowest. Another learned potential climbed from 32 copies of the lowest tops. DFT tried 3 of the lowest paths, and a lower one may exist. Moves between sites and conformers are taken to be faster than the step. One calculator jumped between all these structures, which is the likely cause of any warning on its trajectory's energy.", "known_errors": ["Against 15 barriers of small molecules on Ru, Rh, Ir and NiAl, derived from measurements (three are those of functionals that match molecular beams, one of them RPBE), the mean absolute error was 0.41 eV (46% of the mean size) in rev-vdW-DF2, 0.50 (55%) in r²SCAN+rVV10, 0.35 (39%) in optB88-vdW and 0.16 (18%) in RPBE. On average rev-vdW-DF2 put the 7 from the gas 0.56 eV (77%) too low, the 5 splittings on the surface 0.29 eV (31%) too low and the 3 recombinations 0.28 eV (22%) too high. In rev-vdW-DF2, 29 differences between them of over 0.2 eV (0.87 on average) were 58% off, and 86% had the right sign. So rev-vdW-DF2 missed our pass mark (0.2 eV and 25%, with differences under 50% off and 85% right in sign). RPBE met it. Trends between faces are barely tested. No measured case had a halogen, a precursor or a large ligand, or was on Mo or a silicide.", "In all 26 whole reactions that were checked against tabulated enthalpies (of metal halides, carbonyls and RuO₄), all four methods put the way from the gaseous precursor to the film too far uphill, by a mean 1.6 to 1.9 eV a molecule (47% to 57% of the mean size). Their spread doesn't show this error, and how it's shared among the steps is unknown.", "A random 162 steps were searched again on PET-MAD alone, about three times as hard and from another seed. In rev-vdW-DF2 its top was over 0.1 eV lower (about 14% of a typical barrier) in 24, and that much higher in 11. Only 10 of the lower ones were converged saddles that lead to the products, and those were at most 0.5 eV lower.", "As a test of the program alone, VASP made r²SCAN+rVV10 single points on the same structures for 1099 steps of smaller fragments without spin. Its barriers differed from our DFT code's by a mean 0.004 eV (0.6% of their mean size), and by at most 0.03."], "outcome": "The top is a saddle that was converged on DFT's forces, with a negative curvature along its mode. DFT relaxations from its two sides gave the structures before and after it. Those could stop at 0.05 eV/Å, so either may be a shelf and no true minimum. It's the highest point of a path of several stages, not all of which DFT followed.", "top_above_the_reactants_eV": {"rev-vdW-DF2": 1.72, "r²SCAN+rVV10": 1.88, "optB88-vdW": 1.6, "RPBE": 1.34, "range": "0.54 eV, 33% of their mean size (0.28 eV without RPBE)"}, "reaction_energy_eV": {"rev-vdW-DF2": 0.9, "r²SCAN+rVV10": 1.02, "optB88-vdW": 0.75, "RPBE": 0.46, "range": "0.56 eV, 72% of their mean size (0.27 eV without RPBE)", "signs": "agree"}, "rates": {"about": "By transition-state theory, at kT/h over the highest in free energy of the top and the two sides, with no tunnelling, diffusion or count of equivalent paths. Where two fragments meet, a constant is per site, and is to be multiplied by both coverages. The adsorbate's atoms vibrate harmonically on a rigid slab, with imaginary modes and those under 50 cm⁻¹ raised to that, which understates the entropy of what is loosely bound.", "°C": [200, 300, 400], "forward": {"rev-vdW-DF2_zero_point_change_to_the_top_eV": 0.1, "rev-vdW-DF2_prefactor_over_the_top_at_300_°C_per_s": "4.3e+13", "log10_rate_constant_per_s": {"rev-vdW-DF2": [-5.8, -2.4, 0.0], "r²SCAN+rVV10": [-7.5, -3.8, -1.2], "optB88-vdW": [-4.5, -1.3, 0.9], "RPBE": [-1.7, 1.0, 2.9], "range": [5.8, 4.8, 4.1], "range_without_RPBE": [3.0, 2.5, 2.1]}}, "backward": {"rev-vdW-DF2_zero_point_change_to_the_top_eV": -0.09, "rev-vdW-DF2_prefactor_over_the_top_at_300_°C_per_s": "1.0e+13", "log10_rate_constant_per_s": {"rev-vdW-DF2": [5.2, 6.6, 7.6], "r²SCAN+rVV10": [4.8, 6.3, 7.3], "optB88-vdW": [4.9, 6.4, 7.4], "RPBE": [4.6, 6.1, 7.2], "range": [0.6, 0.5, 0.4], "range_without_RPBE": [0.4, 0.3, 0.3]}}}, "in_rev-vdW-DF2": {"apart": {"Mo(Cp)*": "Mo to 6 Mo; C to 1 Mo (×2); C to 3 Mo (×2); H to 1 Mo (×2)", "H*": "H to 2 Mo", "Mo*": "Mo to 6 Mo", "CpH*": "C to 1 Mo; C to 2 Mo (×3)"}, "along_the_path": {"before": {"eV_against_the_top_on_the_structures_mesh": -1.16, "parting_Mo1–C8_Å": 2.44, "forming_C2–H12_Å": 2.44, "bonded": "Mo to 6 Mo; C to 1 Mo (×4); C to 2 Mo; H to 3 Mo"}, "top": {"eV_against_the_top_on_the_structures_mesh": 0.0, "parting_Mo1–C8_Å": 2.51, "forming_C2–H12_Å": 1.21, "bonded": "Mo to 6 Mo; C to 1 Mo (×4); C to 2 Mo"}, "after": {"eV_against_the_top_on_the_structures_mesh": -0.45, "parting_Mo1–C8_Å": 2.54, "forming_C2–H12_Å": 1.1, "bonded": "Mo to 6 Mo; C to 2 Mo; C to 1 Mo (×3)"}}, "at_the_top": {"bonds_to_the_slab_Å": {"Mo1–Mo(s)": [2.4, 2.6, 2.62, 2.92, 2.93, 3.02], "C2–Mo(s)": [2.37], "C4–Mo(s)": [2.32, 2.53], "C6–Mo(s)": [2.35], "C8–Mo(s)": [2.31], "C10–Mo(s)": [2.27]}, "own_bonds_Å": {"C2–C4": 1.51, "C4–C6": 1.43, "Mo1–C8": 2.51, "C6–C8": 1.43, "C2–C10": 1.5, "C8–C10": 1.45, "C2–H12": 1.21}, "bader_charge_e": -0.67, "bader_charges_e": {"Mo1": 0.01, "C2": -0.06, "C4": -0.27, "C6": -0.13, "C8": -0.22, "C10": -0.21}, "work_function_eV": {"clean": 4.45, "with_it": 3.71}, "d_band_centre_of_the_bonded_atoms_when_clean_eV": -0.19, "largest_move_of_a_slab_atom_Å": 0.39, "wavenumbers_cm-1": "418i 68 78 92 111 143 208 261 306 349 512 654 690 733 760 774 833 847 900 917 983 1002 1015 1022 1178 1204 1294 1324 1353 1365 1805 2827 2917 2952 3079 3110", "structure_Å": "Mo1 0.00 0.00 0.69; C2 -3.79 -1.20 2.39; H3 -4.32 -1.78 3.17; C4 -4.21 0.23 2.14; H5 -5.24 0.58 2.32; C6 -3.05 1.07 2.18; H7 -3.05 2.16 2.14; C8 -1.88 0.26 2.33; H9 -0.90 0.67 2.66; C10 -2.29 -1.13 2.43; H11 -1.66 -1.94 2.80; H12 -4.12 -1.84 1.42; Mo(s) 1.14 -1.65 -1.44; Mo(s) -0.92 0.28 -1.50; Mo(s) 0.07 2.69 -0.69; Mo(s) 2.05 0.78 -0.70; Mo(s) -2.87 -0.40 0.35; Mo(s) -0.86 -2.38 0.04; Mo(s) -4.98 1.34 0.00"}}, "run_times": ["a search for a fragment's poses with the learned potential PET-MAD (77 atoms): 574 s on 16 vCPUs (AMD EPYC).", "a search for a step's saddles with the learned potential PET-MAD (78 atoms): 3,682 s on 16 vCPUs (Intel Xeon).", "rev-vdW-DF2 search for a saddle and its ends in our DFT code, with the learned potential PET-MAD choosing the steps (78 atoms): 5,617 s on 16 vCPUs (Intel Xeon).", "rev-vdW-DF2 relaxation of a slab in our DFT code (66 atoms): 29 s on 16 vCPUs (AMD EPYC).", "rev-vdW-DF2 single point on a slab in our DFT code, with a search for lower electronic states, 3 runs (66 to 78 atoms): 16 to 426 s each on 16 vCPUs (AMD EPYC, Intel Xeon).", "r²SCAN+rVV10 single point on a slab in our DFT code, with a search for lower electronic states, 2 runs (66 to 78 atoms): 117 to 330 s each on 16 vCPUs (AMD EPYC, Intel Xeon).", "optB88-vdW single point on a slab in our DFT code, with a search for lower electronic states, 2 runs (66 to 78 atoms): 36 to 197 s each on 16 vCPUs (AMD EPYC, Intel Xeon).", "RPBE single point on a slab in our DFT code, with a search for lower electronic states, 2 runs (66 to 78 atoms): 34 to 46 s each on 16 vCPUs (AMD EPYC).", "searches for saddles and their ends with a learned potential, and not DFT (78 atoms): 32 s on one shared H100.", "rev-vdW-DF2 force constants of an adsorbate by finite differences in our DFT code, 2 runs (78 atoms): 545 to 1,274 s each on 16 vCPUs (AMD EPYC, Intel Xeon)."]}